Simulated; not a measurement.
{"formula": "Rb2OsBr6", "space_group": "I4/mmm", "property": "Bader charges", "method": {"name": "r²SCAN+rVV10, with Bader's analysis of the density", "program": "our DFT code", "known_error": "In our tests on over 100 crystals, our DFT code's and VASP's mean charges of an element differed by 0.01 e in the median, and by about 0.3 e at most, in perchlorates, where our DFT code's match a calculation with all the electrons."}, "notes": ["Sites are numbered by element in the order of the structure's list, and are given only where an element's atoms differ by 0.05 e or more.", "A Bader charge is not an oxidation state: in a salt it's usually smaller, and in an alloy it also counts how the atoms share the space.", "Our own script averages the atoms' charges, and gives any maximum of the density on a bond between two like atoms of a non-metal or metalloid to those atoms.", "The values leave out spin–orbit coupling.", "The remaining notes are on the crystal's structure and ground state.", "The ground state's two gaps alone don't show whether spin–orbit coupling has inverted the bands.", "Without a U, the gap in r²SCAN+rVV10 of a compound with moments on an open d shell can be several times too narrow.", "With spin–orbit coupling a gap in r²SCAN+rVV10 is usually too narrow, unless the bands are inverted, so it needn't be nearer the real one than the gap without.", "The magnetic orders were compared without spin–orbit coupling, which is strong on Os, and can change which is lowest.", "r²SCAN+rVV10 can choose the wrong magnetic order, or give one to a crystal that really has none."], "caution": "The crystal's structure or ground state is in some doubt; see the notes after the results.", "values": {"mean_charges_e": {"Rb": 0.86, "Os": 1.14, "Br": -0.48}, "charges_of_unlike_sites_e": {"Br1": -0.43, "Br2": -0.5}, "mean_basin_volumes_Å3": {"Rb": 27.7, "Os": 15.4, "Br": 34.4}}, "structure": {"cell": {"a": 7.491, "c": 9.884}, "sites": [["Rb", "4d", 0, 0.5, 0.25], ["Os", "2a", 0, 0, 0], ["Br", "4e", 0, 0, 0.249], ["Br", "8h", 0.2368, 0.2368, 0]], "relaxed_in": "r²SCAN+rVV10", "starting_structure": "a calculated one, made by putting other elements into a structure from the Materials Project or the Crystallography Open Database and relaxing it with the learned potential PET-OMat"}, "ground_state": {"method": "r²SCAN+rVV10", "program": "our DFT code", "energy_above_hull_meV_per_atom": 0, "magnetic_order": "antiferromagnetic"}, "notes_on_the_results": {"notes": ["The remaining notes are on the crystal's structure and ground state.", "The crystal's relaxation began in space group Fm-3m with 9 atoms in the primitive cell, and didn't keep that symmetry.", "By the formula's charges, its Os has four 5d electrons, and in an octahedron spin–orbit coupling usually leaves such an ion with no moment (J = 0). So the real crystal may well have no moments on Os, and no order of them. In our tests K₂OsBr₆ and Ba₂YIrO₆ kept their moments even with the coupling, though both are really non-magnetic (Warzanowski et al., doi:10.1103/PhysRevB.108.125120, 2023; and Hammerath et al., arXiv:1707.06027, 2017)."]}, "run_times": {"this_property": ["Our DFT code, r²SCAN+rVV10 single point with Bader charges (18 atoms, 128 k-points, spin-polarised): 25 s on 16 vCPUs (AMD EPYC)."]}}